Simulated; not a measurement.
{"formula": "Au2Zn2Al", "space_group": "Cmc2_1", "property": "orbital make-up of the electronic states", "method": {"name": "r²SCAN, with Löwdin's projections of the states", "program": "our DFT code", "known_error": "In our tests on 61 crystals, our DFT code and VASP agreed within 0.05 eV on a centre and 1 point on a share nine times in ten, but another choice of orbitals often changes a share by 10 to 60% of itself, and typically moves a centre by 0.1 eV, or by 0.3 for an early metal's d and 0.7 for a metal's p."}, "notes": ["Our DFT code projects the states on free atoms' orbitals, made orthogonal by Löwdin's method, and our own script averages over energy, so counts and shares are approximate.", "A shell's centre is the mean energy of the middle 80% of its filled states, over all its element's atoms, and its marks are the means around their 10% and 90% points. Its count includes its share of the bonds, so a formally empty shell has one too.", "In our tests against measurement (in arXiv:1505.05245 and arXiv:2007.11150), r²SCAN put the d states of Zn and Cd 1.6 to 3.2 eV too high.", "Energies are from the Fermi level, and states are counted down to −12 eV, or −17 for Zn 3d and Al 3p. A shell may have gaps between its marks, so its centre is a mean and needn't be a level. Weight in a distant band can pull a mark far out, and the centre too.", "Densities of states are of both spins, and are converged to about 5%, except beside narrow peaks and in dips. Those at the Fermi level are averaged over about 0.1 eV, so beside a steep edge they take in its tail.", "These states are calculated without spin–orbit coupling, which would split Au 5d."], "caution": "Some of these results are doubtful; see the notes after them.", "structure": {"cell": {"a": 4.306, "b": 13.777, "c": 5.515}, "sites": [["Au", "4a", 0, 0.0471, 0], ["Au", "4a", 0, 0.2716, 0.0356], ["Zn", "4a", 0, 0.3379, 0.5548], ["Zn", "4a", 0, 0.4556, 0.1735], ["Al", "4a", 0, 0.1392, 0.4134]], "relaxed_in": "r²SCAN", "starting_structure": "a calculated one from the Alexandria database"}, "values": {"filled_shells": {"Au 5d": {"electrons_per_atom": 9.7, "centre_eV": -5.46, "lower_mark_eV": -7.2, "upper_mark_eV": -4.1}, "Zn 3d": {"electrons_per_atom": 10.0, "centre_eV": -7.83, "lower_mark_eV": -8.3, "upper_mark_eV": -6.8}, "Al 3p": {"electrons_per_atom": 2.9, "centre_eV": -4.11, "lower_mark_eV": -8.2, "upper_mark_eV": -0.7}}, "states_at_the_fermi_level_per_eV_per_atom": 0.2, "mean_states_per_eV_per_atom_in_ranges_from_the_fermi_level": {"−1.5 to 0 eV": 0.27, "−0.3 to 0 eV": 0.22, "0 to 0.3 eV": 0.2, "0 to 1.5 eV": 0.21}, "shares_at_the_fermi_level_percent": {"Al 3p": 31, "Au 5d": 11, "Zn 3d": 1, "the rest": 57}, "states_at_the_fermi_level_per_eV_per_atom_of_its_element": {"Au 5d": 0.054, "Zn 3d": 0.005, "Al 3p": 0.31}}, "ground_state": {"method": "r²SCAN", "program": "our DFT code", "energy_above_hull_meV_per_atom": 46, "magnetic_order": "none"}, "notes_on_the_results": {"notes": ["Within 1.5 eV of the Fermi level the density of states, per eV and atom and averaged over about 0.1 eV, is highest (0.31) at the lower end of that range. Within 1.5 eV of the Fermi level it is lowest (0.19) at +0.05 eV.", "The rest of the states lies in shells that aren't named, such as most elements' outer s, or in no orbital, as between the atoms. At the Fermi level it is so large that the named shells are a poor description. Most metals' empty p shells aren't projected on, so their neighbours' counts and shares take in part of that weight.", "The remaining notes are on the crystal's structure and ground state.", "The crystal lies 46 meV per atom above another structure of this formula, one from our own calculations in space group P2_1/m."]}, "run_times": {"this_property": ["Our DFT code, r²SCAN single point with density of states (10 atoms, 567 k-points, 3,072-point k-mesh for the density of states): 68 s on 16 vCPUs (AMD EPYC)."]}}